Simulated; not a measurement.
{"property": "core-level binding energies and their shifts (XPS)", "surface": "α-cristobalite SiO₂(101) with 4.9 single silanols per nm²", "species": "[AlMe2Cl]2 (chlorodimethylaluminium dimer), adsorbed whole. 1 of its Al is bonded to 1 O of the surface. It accepts 2 hydrogen bonds. Within the adsorbate 1 Al–Cl bond opened.", "structure_from": "r²SCAN+rVV10 in our DFT code relaxed it, after a search with a learned potential. It's the lowest structure found in which the adsorbate stays whole, and its reactions, which may lead lower, weren't searched for. In that functional it lies at -0.97 eV from the clean slab and the free adsorbate.", "series": ["Core levels after adsorption of [AlMe2Cl]2 on the metals, nitrides and oxides that meet in selective deposition, changing the surface"], "slab": "The slab was cut from the bulk crystal, with two sheets of tetrahedra. Its lowest layers are held at the bulk's places, and their cut bonds are capped with H. Its top was annealed with the learned potential PET-MAD-S 1.6, and r²SCAN+rVV10 then chose among several forms. Here its cell has 64 O, 32 Si, 28 H, 2 Al, 4 C and 2 Cl in all, on 1.63 nm², which makes 0.61 of the added species per nm².", "definition": "A binding energy is the energy that takes one electron out of that atom's core shell, with the other electrons relaxed and the nuclei held, as in the main line of an X-ray photoelectron spectrum (XPS). It counts from the clean face's vacuum level, with the substrate's own lines held where they are on the clean face, as spectra are aligned in practice. A measured spectrum counts from the sample's Fermi level, and so lies several eV lower, so it's the distances between the lines here, the substrate's included, that compare with one. A shift is this line less the other, so that a positive one is a higher binding energy. Its initial-state part is the change in the depth of the shell's Kohn–Sham level without a hole, and its final-state part is the rest, which is negative where the hole is better screened. Satellites, multiplets and vibrations are left out.", "method": "Plane-wave PAW DFT in VASP 6.6.1, in r²SCAN, HSE06 and PBEsol, all on that one structure, with a cutoff of 450 eV, real-space projectors, Gaussian smearing of 0.05 eV, the Γ point, and the Coulomb kernel cut off across the vacuum. The PAW files are O, Si_GW, H, Al_GW, C and Cl_GW. Each energy is the difference of two self-consistent total energies, with and without the hole (ΔSCF). The hole is spherical and has no spin, and the rest of the core is frozen. The runs have no spin. The electron leaves the slab. Our own classical correction turns the thin slab, with a hole in every cell, into a thick solid with one hole. It treats the hole as a charge in a layered dielectric (after Komsa and Pasquarello, Phys. Rev. Lett. 110, 095505, 2013), whose permittivity is the slab's own answer to a field in r²SCAN. With a hole the bands' fillings are held, with few or no empty bands, so VASP's warnings of too few bands and of their order are expected. The energy is minimised until a step gains under 3 meV, or for at most 16 steps (twice, if those still gain over 30), in PBEsol from the ground state's orbitals, and then in each other functional from the last one's. That aims at the state which grows out of the ground state, though where the hole pulls an empty level down, electrons can drift into it. Charges are Bader's, from critic2, and count the hole's own. They're only a rough guide to a shift, since a hole makes its atom's basin swell, and the border between two atoms of one element moves easily. So a species' gain of Bader electrons overstates what the hole draws from the slab, most of all where its atom is bonded to the surface. A bond here is a distance within about 0.4 Å of the sum of two covalent radii.", "scale": "The calculation gives only differences, so each functional is made to match one measured line of each element, which no shift depends on: Al 2p3/2 at 72.7 eV from the Fermi level in aluminium (as given by Preobrajenski et al., 2021), with HSE06 made to match r²SCAN on AlCl3 gas instead; Cl 2p3/2 at 207.39 eV in HCl gas (as given by Beach, 1985); C 1s at 290.84 eV in CH4 gas (as given by Wang and Chong, 2025); O 1s at 539.9 eV in H2O gas (as given by Ozaki et al., 2016); Si 2p3/2 at 107.1 eV in SiH4 gas (our estimate from the 107.3 eV that Ozaki et al., 2016 give for Si 2p, which we take for the doublet's centre). ", "known_errors": "Our lab check was on OH, water and small molecules on oxides, half of them on TiO₂. r²SCAN missed 14 measured shifts between two lines of one element in one sample by 0.30 eV on average, or 11% of their mean size (HSE06 by 0.31 eV and PBEsol by 0.29 eV), and by 1.1 at most, and had the right sign in 14 of the 14 of 0.2 eV or more. It missed 4 distances between lines of unlike elements by 0.34 eV on average, or 0.16% (HSE06 by 0.26 eV and PBEsol by 0.53 eV), and by 0.5 at most. That met our own marks. It had no case like this one, with such a species on this sort of substrate, so these values' errors may be larger. The scale of Al is set in a metallic crystal, and carries over to other materials less well. On such scales r²SCAN's binding energies of gases were off from measurements by -0.1 to +0.1 eV for Sn, -1.2 to -0.3 eV for Ti, -1.1 to -0.3 eV for Cr, +0.3 to +0.4 eV for Fe and +0.2 to +0.9 eV for Co (at most 0.3%), and no other element was tested. A distance between such a line and another element's has that error too, and shifts between like compounds should be surer. On the molecules by which we chose the PAW files, r²SCAN's shifts differed on average from those of all-electron PySCF, whose whole core relaxes, by 0.15 eV for Al (6%; 6 molecules; 0.09 eV in the final-state part alone), 0.09 eV for Cl (3%; 7 molecules; 0.03 eV in the final-state part alone), 0.05 eV for C (1%; 10 molecules; 0.03 eV in the final-state part alone), 0.03 eV for O (2%; 8 molecules; 0.05 eV in the final-state part alone) and 0.18 eV for Si (7%; 6 molecules; 0.11 eV in the final-state part alone). In tests on a few insulators and semiconductors, a line moved by 0.03 eV on average and 0.16 at most with the holes twice as far apart, at the same coverage (21 holes, in PBEsol); by 0.03 eV on average and 0.10 at most with a thicker slab (9 holes, in PBEsol); by 0.01 eV on average and 0.08 at most with a finer k-mesh (15 holes, in PBEsol); by 0.03 eV on average and 0.13 at most with a cutoff of 600 eV and exact projectors (9 holes, in r²SCAN). Between our thin slabs of one compound, the distance of the substrate's own lines from each other varies by up to about 0.4 eV (0.7 in SrTiO₃). No shift of a surface species from a free molecule was checked against measurements, and such a one also has the error of the face's vacuum level. The lines are for this coverage, and include the field of the species in the other cells. In three PBEsol tests outside metals, a quarter of the coverage moved a line by 0.14 to 0.37 eV, or 14 to 27% of the species' change to the vacuum level. A line also depends on its structure: bonds 0.02 Å shorter moved one molecule's Hf 4f by 0.22 eV.", "doubts_on_the_structure": ["It counts as whole, but has 1 Al–Cl bond stretched by over 18%, and so has gone part of the way to a reaction."], "substrate": {"about": "Its own lines are of a hole on one atom near the clean slab's middle, which is only 4 Å under its outermost atoms, moved by their initial-state shifts to the mean of that element's atoms there.", "binding_energy_eV": {"Si 2p3/2": {"r²SCAN": 108.64, "HSE06": 108.69, "PBEsol": 108.4}, "O 1s": {"r²SCAN": 537.97, "HSE06": 537.95, "PBEsol": 537.94}}, "electronic_permittivity_in_the_slab's_middle_in_r²SCAN": 2.2, "change_of_the_vacuum_level_from_the_clean_face's_in_r²SCAN_eV": 0.14}, "lines": [{"line": "Al 2p3/2", "atom": "Al1", "which_is": "Al in [AlMe2Cl]2, bonded to 2 C and Cl, and to O of the surface", "atoms_like_it_with_itself": 1, "bond_lengths_ang": {"C": [1.94, 1.94], "Cl": [2.32], "surface O": [1.92]}, "height_over_the_clean_face's_outermost_heavy_atom_ang": 1.7, "binding_energy_eV": {"r²SCAN": 79.48, "HSE06": 79.43, "PBEsol": 79.32}, "shifts": [{"from": "free [AlMe2Cl]2's Al bonded to 2 C and 2 Cl", "eV": {"r²SCAN": -0.6, "HSE06": -0.6, "PBEsol": -0.61}, "initial-state_part_in_r²SCAN_eV": -0.08, "final-state_part_in_r²SCAN_eV": -0.52}], "in_r²SCAN": {"bader_charge_without_and_with_the_hole_e": [2.33, 2.43], "species'_gain_of_bader_electrons_with_the_hole": 0.12, "correction_for_the_hole's_images_already_included_eV": 2.26}}, {"line": "Cl 2p3/2", "atom": "Cl2", "which_is": "Cl in [AlMe2Cl]2, bonded to Al", "atoms_like_it_with_itself": 1, "bond_lengths_ang": {"Al": [2.22]}, "hydrogen_bonds": ["accepted from O, 2.29 Å from the H", "accepted from O, 1.98 Å from the H"], "height_over_the_clean_face's_outermost_heavy_atom_ang": 1.8, "binding_energy_eV": {"r²SCAN": 204.76, "HSE06": 204.72, "PBEsol": 204.76}, "shifts": [{"from": "free [AlMe2Cl]2's Cl bonded to 2 Al", "eV": {"r²SCAN": -1.33, "HSE06": -1.34, "PBEsol": -1.27}, "initial-state_part_in_r²SCAN_eV": -0.71, "final-state_part_in_r²SCAN_eV": -0.62}], "in_r²SCAN": {"bader_charge_without_and_with_the_hole_e": [-0.79, -0.01], "species'_gain_of_bader_electrons_with_the_hole": 0.11, "correction_for_the_hole's_images_already_included_eV": 2.26}}, {"line": "C 1s", "atom": "C3", "which_is": "C in [AlMe2Cl]2, bonded to 3 H and Al", "atoms_like_it_with_itself": 4, "bond_lengths_ang": {"H": [1.09, 1.09, 1.09], "Al": [1.94]}, "height_over_the_clean_face's_outermost_heavy_atom_ang": 4.3, "binding_energy_eV": {"r²SCAN": 288.82, "HSE06": 288.85, "PBEsol": 288.91}, "shifts": [{"from": "free [AlMe2Cl]2's C bonded to 3 H and Al", "eV": {"r²SCAN": -0.7, "HSE06": -0.71, "PBEsol": -0.69}, "initial-state_part_in_r²SCAN_eV": -0.23, "final-state_part_in_r²SCAN_eV": -0.47}], "in_r²SCAN": {"bader_charge_without_and_with_the_hole_e": [-0.73, -1.36], "species'_gain_of_bader_electrons_with_the_hole": 0.06, "range_of_the_like_atoms'_initial-state_shifts_from_this_one_eV": [-0.01, 0.54], "correction_for_the_hole's_images_already_included_eV": 2.45}}, {"line": "Al 2p3/2", "atom": "Al4", "which_is": "Al in [AlMe2Cl]2, bonded to 2 C and 2 Cl", "atoms_like_it_with_itself": 1, "bond_lengths_ang": {"C": [1.94, 1.96], "Cl": [2.22, 2.32]}, "height_over_the_clean_face's_outermost_heavy_atom_ang": 2.7, "binding_energy_eV": {"r²SCAN": 79.25, "HSE06": 79.19, "PBEsol": 79.11}, "shifts": [{"from": "free [AlMe2Cl]2's Al bonded to 2 C and 2 Cl", "eV": {"r²SCAN": -0.83, "HSE06": -0.84, "PBEsol": -0.83}, "initial-state_part_in_r²SCAN_eV": -0.18, "final-state_part_in_r²SCAN_eV": -0.65}], "in_r²SCAN": {"bader_charge_without_and_with_the_hole_e": [2.3, 2.36], "species'_gain_of_bader_electrons_with_the_hole": 0.08, "correction_for_the_hole's_images_already_included_eV": 2.33}}, {"line": "Cl 2p3/2", "atom": "Cl5", "which_is": "Cl in [AlMe2Cl]2, bonded to 2 Al", "atoms_like_it_with_itself": 1, "bond_lengths_ang": {"Al": [2.32, 2.32]}, "height_over_the_clean_face's_outermost_heavy_atom_ang": 3.2, "binding_energy_eV": {"r²SCAN": 205.3, "HSE06": 205.25, "PBEsol": 205.23}, "shifts": [{"from": "free [AlMe2Cl]2's Cl bonded to 2 Al", "eV": {"r²SCAN": -0.8, "HSE06": -0.81, "PBEsol": -0.8}, "initial-state_part_in_r²SCAN_eV": -0.25, "final-state_part_in_r²SCAN_eV": -0.55}], "in_r²SCAN": {"bader_charge_without_and_with_the_hole_e": [-0.85, -0.06], "species'_gain_of_bader_electrons_with_the_hole": 0.07, "correction_for_the_hole's_images_already_included_eV": 2.34}}, {"line": "O 1s", "atom": "O6", "which_is": "surface O bonded to H and Si, and to Al of the species", "atoms_like_it_with_itself": 1, "bond_lengths_ang": {"H": [1.0], "Si": [1.68], "species Al": [1.92]}, "hydrogen_bonds": ["donated to Cl, 1.98 Å from the H"], "height_over_the_clean_face's_outermost_heavy_atom_ang": 0.3, "binding_energy_eV": {"r²SCAN": 539.37, "HSE06": 539.35, "PBEsol": 539.25}, "shifts": [{"from": "the substrate's own line", "eV": {"r²SCAN": 1.4, "HSE06": 1.39, "PBEsol": 1.3}, "initial-state_part_in_r²SCAN_eV": 1.41, "final-state_part_in_r²SCAN_eV": -0.01}], "in_r²SCAN": {"bader_charge_without_and_with_the_hole_e": [-1.58, -0.94], "correction_for_the_hole's_images_already_included_eV": 2.15}}], "agreement_of_the_functionals": {"shifts_whose_sign_they_agree_on": 6, "shifts_whose_sign_they_disagree_on": 0, "their_mean_span": "0.04 eV, or 4% of the shifts' mean size"}, "clean_face's_top_atoms'_binding_energies_in_r²SCAN_eV": ["O bonded to H and Si, 0.3 Å deep: 538.52", "O bonded to 2 Si, 1.3 Å deep: 538.13", "O bonded to 2 Si, 1.9 Å deep: 538.04", "O bonded to 2 Si, 2.9 Å deep: 537.98"], "structure": {"about": "In Å, with z along the outward normal. The atoms with lines are numbered, and the rest of the species and the slab's nearest atoms follow.", "cell_ang": [[12.857, 0.0, 0.0], [-2.052, 12.692, 0.0], [0.0, 0.0, 24.0]], "atoms": ["Al1 0.00 0.00 0.00", "Cl2 1.83 -3.34 0.12", "C3 4.01 -2.56 2.65", "Al4 3.27 -1.89 0.99", "Cl5 1.68 -0.29 1.57", "O6 0.52 -1.18 -1.42", "C 0.32 1.80 -0.64", "H 1.40 1.99 -0.76", "H -0.16 2.03 -1.59", "H -0.05 2.53 0.08", "C -1.57 -0.80 0.82", "H -2.48 -0.57 0.26", "H -1.72 -0.43 1.83", "H -1.48 -1.89 0.89", "C 4.36 -0.94 -0.34", "H 5.17 -1.56 -0.74", "H 4.80 -0.10 0.20", "H 3.77 -0.56 -1.18", "H 4.70 -3.38 2.46", "H 4.56 -1.79 3.19", "H 3.23 -2.94 3.32", "H 0.94 -2.03 -1.07", "Si 0.75 -0.76 -3.03", "H 5.66 0.80 -1.31", "H 1.20 -4.87 -1.46", "H -2.94 -2.33 -1.25", "O -1.71 3.32 -3.01", "H -3.61 0.90 -1.43", "O 2.04 0.19 -3.01", "O -0.59 0.03 -3.44", "O -3.06 -1.80 -2.04", "O 0.93 -2.04 -3.96", "O 5.74 -3.09 -3.01", "O 0.78 3.51 -3.80", "O 6.06 1.33 -2.01", "O -3.10 1.72 -1.53", "O 4.49 0.28 -3.94", "O 0.42 -5.09 -1.98", "O 2.50 4.60 -2.06", "Si -2.99 2.34 -3.01", "Si -0.71 4.13 -3.97", "Si 3.04 0.97 -4.02", "O 4.29 -4.78 -1.59", "O 6.84 -0.73 -3.52", "O 3.18 2.51 -3.58"]}, "run_times": ["the ground state of a slab in VASP, in PBEsol and then r²SCAN and then HSE06, with its answer to a field (132 atoms): 1,612 s on 16 vCPUs (Intel Xeon).", "a core hole of a slab in VASP, in PBEsol and then r²SCAN and then HSE06, 6 runs (132 atoms): 646 to 1,518 s each on 16 vCPUs (AMD EPYC, Intel Xeon)."]}